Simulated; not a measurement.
{"material": "amorphous Al₇₅B₁₅Si₁₀ oxide", "family": "silicate glasses and oxynitrides", "design": {"base": "Al", "second": "B", "second_percent": 15, "third": "Si", "third_percent": 10, "fourth": null, "fourth_percent": 0, "nitrogen": 0}, "nominal_atomic_percent": {"Al": 29.41, "B": 5.88, "O": 60.78, "Si": 3.92}, "method": "One cell of this glass, which learned potentials quenched from the melt and DFT then relaxed. One cell's values scatter about the glass's. Springs kept the hot anions from pairing. So fast a quench leaves more disorder than a real glass has, and the composition may really crystallise or unmix. VASP then calculated the cells in r²SCAN+rVV10 at one k-point, without spin. A cell counts as relaxed if no force is over 0.15 eV/Å. A learned potential proposes how the ions follow a strain or a field, and directions in which it slides are pinned. That can leave one cell's modulus a fifth too high. The moduli are Voigt's averages, an upper bound. Neighbours are counted within 1.32 times the cation's usual distance to its three nearest anions, and their means are over the cations. The mean bond length averages each kind of bond's median. The formation energy is from the elements' crystals and molecules, whose runs had their own cutoff and k-meshes, with no correction. The electrons' responses are plain r²SCAN's. The spectrum is of independent electrons on a finer mesh, with the empty bands raised by HSE06's shift. Tauc's line is fitted where α is 30,000 to 200,000 per cm, and no gap is given where it ends well below the cells' lowest transitions. The index is at 633 nm, from ε∞ in a finite field, with that spectrum's dispersion.", "check_against_measurements": {"summary": "Against measurements on dense films and bulk glasses of oxides and oxynitrides, this method's mean error, and its root-mean-square error in a change, were: density 1% low and 5% (45 cases); Young's modulus 18% low and 21% (29 cases); index 1% high and 3% (34 cases); dielectric constant κ 3% low and 37% (76 cases); Tauc gap 13% low and 23% (31 cases, and 1 with no value). Over amorphous materials of all sorts, they were 1% high and 2% for 50 bond lengths, and 1% high and 13% for 53 coordination numbers. No formation energy or thermal conductivity was compared.", "properties": {"density": {"bar": "met", "least_change_taken_as_resolved": "12%"}, "Young's modulus": {"bar": "missed, with an error in a change of 21% (23% among films), against a bar of 11% and 64% for predicting no change", "least_change_taken_as_resolved": "26%"}, "refractive index": {"bar": "missed, with an error in a change of 4.1% among films, against a bar of 3.5% and 19% for predicting no change", "least_change_taken_as_resolved": "7%"}, "dielectric constant κ": {"bar": "missed, with an error in a change of 37% (45% among films), against a bar of 15% and 90% for predicting no change", "least_change_taken_as_resolved": "45%"}, "Tauc gap": {"bar": "missed, with an error in a change of 23%, against a bar of 9% and 39% for predicting no change", "least_change_taken_as_resolved": "26%"}, "mean bond length": {"bar": "missed, with an error in a change of 2.7% among films, against a bar of 2% and 22% for predicting no change", "least_change_taken_as_resolved": "4%"}, "mean coordination number": {"bar": "missed, with an error in a change of 13% (15% among films), against a bar of 10% and 69% for predicting no change", "least_change_taken_as_resolved": "17%"}}}, "atoms_in_the_cell": {"Al": 30, "B": 6, "O": 62, "Si": 4}, "density_g_per_cm3": 2.84, "youngs_modulus_gpa": 102.513, "mean_coordination": 4.2, "mean_bond_length_angstrom": 1.739, "formation_energy_ev_per_atom": -3.062, "static_dielectric_constant": 7.705, "refractive_index": 1.619, "tauc_gap_ev": 5.753, "bulk_modulus_gpa": 74.358, "shear_modulus_gpa": 40.352, "electronic_dielectric_constant": 2.587, "hse06_gap_between_levels_at_gamma_ev": 5.38, "failures": [], "structure_from_the_learned_potential": {"cubic_cell_side_angstrom": 10.493, "positions_angstrom": {"Al": [[7.288, 5.907, 1.733], [6.521, 5.291, 7.273], [3.384, 6.726, 4.425], [6.088, 8.024, 5.47], [8.645, 4.853, 9.5], [9.441, 1.984, 8.199], [8.869, 8.464, 4.457], [4.627, 3.004, 8.257], [2.488, 9.865, 0.552], [7.159, 2.939, 10.399], [8.747, 9.455, 9.477], [10.146, 5.496, 1.287], [4.927, 7.391, 0.182], [2.509, 6.74, 1.058], [5.768, 9.017, 8.236], [1.032, 7.916, 9.152], [1.45, 5.004, 9.377], [1.226, 7.569, 6.023], [9.154, 7.103, 7.299], [5.857, 8.43, 2.944], [1.961, 1.054, 2.998], [3.353, 4.956, 6.575], [2.704, 10.182, 7.911], [9.859, 8.226, 1.211], [1.793, 0.126, 5.51], [1.585, 2.779, 7.317], [5.487, 0.633, 9.666], [0.994, 8.755, 3.13], [8.048, 10.119, 7.132], [5.368, 4.252, 4.026]], "B": [[4.471, 10.456, 1.847], [3.379, 2.524, 4.889], [8.11, 4.636, 4.162], [9.584, 3.166, 5.477], [4.376, 5.539, 1.907], [10.476, 2.718, 2.087]], "O": [[8.186, 0.316, 3.062], [2.031, 3.848, 0.093], [0.625, 2.403, 8.913], [3.495, 8.253, 0.831], [9.765, 8.421, 3.008], [4.176, 5.792, 0.573], [2.605, 6.462, 6.086], [7.028, 3.714, 6.794], [4.326, 2.877, 4.028], [4.462, 0.202, 0.494], [7.825, 1.411, 7.22], [5.508, 4.973, 2.392], [9.769, 7.518, 5.631], [0.858, 6.672, 1.681], [5.683, 2.418, 9.562], [6.315, 9.356, 6.603], [8.714, 9.765, 0.779], [4.424, 10.228, 8.408], [2.012, 9.385, 9.297], [2.125, 9.154, 6.47], [6.612, 6.642, 6.266], [8.35, 8.526, 7.921], [8.797, 6.676, 1.092], [3.171, 10.449, 2.336], [6.868, 10.08, 9.21], [7.338, 4.682, 0.304], [4.418, 5.313, 5.05], [1.793, 0.99, 7.031], [10.012, 8.248, 9.919], [10.237, 2.908, 6.693], [2.829, 3.269, 5.933], [2.78, 1.302, 4.618], [0.449, 7.205, 7.662], [1.151, 2.541, 2.751], [1.057, 9.182, 1.428], [7.021, 3.846, 4.26], [9.217, 4.392, 5.029], [7.294, 1.528, 0.874], [1.963, 1.106, 0.414], [4.777, 4.715, 7.755], [9.865, 1.584, 1.534], [3.088, 2.312, 8.761], [4.734, 7.929, 4.288], [6.144, 7.372, 1.538], [5.543, 10.046, 2.504], [2.024, 6.612, 9.802], [0.986, 10.325, 3.978], [7.182, 8.302, 4.095], [8.121, 5.663, 3.286], [8.184, 5.77, 8.095], [1.825, 7.718, 4.23], [9.347, 2.058, 4.684], [5.462, 7.57, 9.077], [8.74, 10.066, 5.426], [1.95, 4.511, 7.78], [3.343, 6.061, 2.666], [5.126, 1.987, 6.926], [6.778, 1.394, 5.0], [9.892, 3.924, 1.918], [9.429, 0.215, 8.434], [10.272, 5.18, 9.968], [8.493, 3.093, 9.238]], "Si": [[8.236, 0.904, 4.533], [8.515, 0.712, 1.537], [6.628, 2.211, 6.419], [1.92, 2.368, 9.959]]}}, "structure_relaxed_by_dft": {"cubic_cell_side_angstrom": 10.498, "positions_angstrom": {"Al": [[7.286, 5.916, 1.736], [6.525, 5.286, 7.257], [3.386, 6.722, 4.435], [6.092, 8.029, 5.471], [8.642, 4.856, 9.499], [9.44, 1.988, 8.199], [8.873, 8.46, 4.457], [4.625, 3.0, 8.252], [2.486, 9.872, 0.556], [7.153, 2.942, 10.4], [8.759, 9.453, 9.475], [10.139, 5.502, 1.291], [4.925, 7.401, 0.179], [2.506, 6.743, 1.068], [5.761, 9.024, 8.238], [1.037, 7.915, 9.154], [1.441, 5.011, 9.385], [1.229, 7.568, 6.031], [9.165, 7.098, 7.299], [5.861, 8.441, 2.947], [1.96, 1.042, 3.032], [3.353, 4.961, 6.583], [2.703, 10.193, 7.93], [9.864, 8.231, 1.211], [1.789, 0.12, 5.533], [1.583, 2.786, 7.324], [5.503, 0.631, 9.68], [0.993, 8.748, 3.137], [8.059, 10.119, 7.135], [5.385, 4.244, 4.035]], "B": [[4.476, 10.473, 1.854], [3.388, 2.524, 4.907], [8.131, 4.647, 4.152], [9.598, 3.167, 5.473], [4.381, 5.546, 1.919], [10.478, 2.721, 2.084]], "O": [[8.202, 0.325, 3.053], [2.015, 3.853, 0.099], [0.614, 2.417, 8.918], [3.494, 8.26, 0.839], [9.769, 8.43, 3.008], [4.178, 5.803, 0.581], [2.623, 6.477, 6.103], [7.029, 3.716, 6.761], [4.337, 2.871, 4.042], [4.471, 0.2, 0.495], [7.822, 1.408, 7.223], [5.521, 4.997, 2.408], [9.783, 7.526, 5.634], [0.854, 6.673, 1.682], [5.687, 2.414, 9.548], [6.326, 9.357, 6.608], [8.721, 9.77, 0.771], [4.427, 10.239, 8.417], [2.018, 9.379, 9.309], [2.116, 9.157, 6.491], [6.62, 6.637, 6.249], [8.376, 8.528, 7.917], [8.795, 6.688, 1.091], [3.171, 10.475, 2.34], [6.873, 10.072, 9.214], [7.343, 4.685, 0.309], [4.415, 5.3, 5.05], [1.789, 0.992, 7.048], [10.027, 8.255, 9.925], [10.242, 2.909, 6.697], [2.831, 3.275, 5.95], [2.772, 1.302, 4.644], [0.454, 7.192, 7.671], [1.147, 2.519, 2.75], [1.061, 9.189, 1.439], [7.046, 3.841, 4.225], [9.237, 4.398, 5.022], [7.285, 1.519, 0.858], [1.966, 1.098, 0.391], [4.789, 4.712, 7.752], [9.858, 1.599, 1.503], [3.081, 2.329, 8.759], [4.741, 7.922, 4.289], [6.141, 7.385, 1.537], [5.542, 10.059, 2.523], [2.022, 6.615, 9.819], [0.99, 10.315, 3.997], [7.184, 8.317, 4.099], [8.129, 5.693, 3.29], [8.184, 5.765, 8.086], [1.829, 7.715, 4.238], [9.358, 2.057, 4.684], [5.453, 7.57, 9.072], [8.743, 10.063, 5.424], [1.947, 4.523, 7.788], [3.337, 6.067, 2.674], [5.119, 1.987, 6.915], [6.786, 1.392, 4.993], [9.901, 3.935, 1.939], [9.431, 0.222, 8.439], [10.267, 5.181, 9.977], [8.486, 3.098, 9.237]], "Si": [[8.248, 0.901, 4.53], [8.516, 0.713, 1.525], [6.626, 2.202, 6.414], [1.912, 2.374, 9.962]]}}, "run_times": ["melt and quench on the learned potential PET-MAD-S 1.6 (with VASP's single points, to correct its pressure), 6 runs (102 atoms): 6,378 to 6,728 s each on 4 vCPUs (AMD EPYC).", "r²SCAN+rVV10 relaxation in VASP, 6 runs (102 atoms): 224 to 425 s each on 16 vCPUs (AMD EPYC).", "r²SCAN response to a field in VASP, 4 runs (102 atoms): 719 to 1,046 s each on 16 vCPUs (AMD EPYC, Intel Xeon).", "r²SCAN+rVV10 force constants in VASP, 4 runs (102 atoms): 455 to 771 s each on 16 vCPUs (AMD EPYC).", "r²SCAN+rVV10 elastic constants in VASP, 6 runs (102 atoms): 579 to 1,061 s each on 16 vCPUs (AMD EPYC, Intel Xeon).", "HSE06 levels in VASP, 4 runs (102 atoms): 89 to 170 s each on 16 vCPUs (AMD EPYC, Intel Xeon).", "r²SCAN optical spectrum in VASP, 4 runs (102 atoms): 528 to 660 s each on 16 vCPUs (AMD EPYC)."]}